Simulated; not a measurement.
{"formula": "NbPdP", "space_group": "Pnma", "property": "relaxed structure and formation energy", "method": {"name": "r²SCAN", "program": "dft", "known_error": "On compounds other than oxides and halides in our tests, it missed measured formation enthalpies by 0.06 eV per atom and volumes by 1.6% on average. Its competing phases and elements may have used any of our builds. Put on one zero, their energies agreed within 0.13 meV per atom in nine of ten, but about one magnetic run in fifty ended in another state."}, "notes": ["A learned potential took the relaxation's first steps, and DFT finished it. No distortion of lower symmetry was looked for, except any that an order of spins or orbitals brings, so the crystal may be unstable against one.", "The hull is built from a list of measured and predicted phases of these elements, in the same method. Most of those were relaxed by a learned potential and then loosely by DFT, which in a few left the potential's cell as it was.", "In our tests the cohesive energies of 22 transition metals missed by 0.4 eV per atom on average, and a compound carries its elements' errors in proportion.", "The states at the Fermi level are averaged over about 0.1 eV.", "The formation energy is relative to bcc Nb, fcc Pd (ferromagnetic in r²SCAN, unlike the real metal; the moments lower that metal by about 10 meV per Pd atom) and black P (measured enthalpies usually start from red P or else from white P, which lies higher).", "Our list of phases has no other structure of this formula, so none was compared."], "values": {"formation_energy_eV_per_atom": -0.731, "energy_above_hull_meV_per_atom": 95, "cohesive_energy_eV_per_atom": 5.37, "band_gap_eV": 0.0, "states_at_fermi_level_per_eV_per_atom": 0.24, "unenhanced_sommerfeld_coefficient_mJ_per_K2_per_mol_of_atoms": 0.56, "density_g_per_cm3": 8.62, "volume_Å3_per_atom": 14.79, "magnetic_order": "none", "dimensions_of_bonding": 3, "is_polar": false, "nearest_neighbours_Å": {"Pd–P": 2.37, "Nb–P": 2.61}, "neighbours": {"Nb": "5 P (1 at 2.61, 2 at 2.64 and 2 at 2.80 Å), 6 Pd at 2.88 to 3.21 Å and 4 Nb (2 at 2.96 and 2 at 3.52 Å)", "Pd": "4 P (1 at 2.37 and 3 at 2.46 Å), 2 Pd at 2.81 Å and 6 Nb at 2.88 to 3.21 Å [PdP₄ tetrahedron, angles 98 to 120°]", "P": "4 Pd (1 at 2.37 and 3 at 2.46 Å) and 5 Nb (1 at 2.61, 2 at 2.64 and 2 at 2.80 Å)"}, "lowest_mixture_of_other_formulas": [{"formula": "NbP", "space_group": "I4_1md", "share_of_atoms": 0.556, "formation_energy_eV_per_atom": -1.107, "structure_is_from": "the Materials Project"}, {"formula": "Pd3P", "space_group": "Pnma", "share_of_atoms": 0.222, "formation_energy_eV_per_atom": -0.509, "structure_is_from": "the Materials Project"}, {"formula": "NbPd3", "space_group": "Pmmn", "share_of_atoms": 0.222, "formation_energy_eV_per_atom": -0.442, "structure_is_from": "the Materials Project"}], "energy_above_that_mixture_meV_per_atom": 95}, "structure": {"cell": {"a": 6.397, "b": 3.713, "c": 7.472}, "sites": [["Nb", "4c", 0.0271, 0.25, 0.1522], ["Pd", "4c", 0.1431, 0.25, 0.5697], ["P", "4c", 0.2658, 0.25, 0.8691]], "relaxed_in": "r²SCAN", "before_relaxation": {"source": "a calculated one from the Alexandria database", "space_group": "Pnma", "cell": {"a": 6.301, "b": 3.821, "c": 7.477}, "sites": [["Nb", "4c", 0.0285, 0.25, 0.1598], ["Pd", "4c", 0.141, 0.25, 0.57], ["P", "4c", 0.2575, 0.25, 0.8747]]}}, "notes_on_the_results": {"notes": ["Through its 5 P, Nb shares edges with 6 Nb and 6 Pd, and corners with 8 Nb (Nb–P–Nb 138 to 140°) and 8 Pd. Through its 4 P, Pd shares edges with 6 Nb and 2 Pd, and corners with 8 Nb and 8 Pd (Pd–P–Pd 98 to 131°).", "No lower state came from starting with parallel spins.", "It has no gap, as the valence and conduction bands overlap, by at least 0.56 eV."]}, "run_times": {"relaxation_and_ground_state": ["The learned potential PET-MAD, first guess at the structure, which DFT may not use (12 atoms): 14 s on 4 vCPUs (AMD EPYC).", "r²SCAN single point, 5 runs (12 atoms): from 7 s (48 k-points, spin-polarised) to 25 s (168 k-points, spin-polarised, light settings) on 4 vCPUs, summing to 65 s.", "r²SCAN relaxation, 2 runs (12 atoms): 10 s (224 k-points, 9 steps) and 14 s (500 k-points, 4 steps) on 16 vCPUs (AMD EPYC).", "r²SCAN single point with band energies, 2 runs (12 atoms, 270 k-points): 7 s (bands at 232 k-points) and 12 s (bands at 708 k-points) on 16 vCPUs (AMD EPYC).", "r²SCAN single point with band energies, 2 runs (12 atoms, 270 k-points): 11 s (bands at 30 k-points) and 13 s (bands at 50 k-points) on 4 vCPUs (AMD EPYC).", "Together these used 18 vCPU-minutes."]}}